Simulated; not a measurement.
{"formula": "KNI", "space_group": "P2_1/c", "property": "Bader charges", "method": {"name": "r²SCAN+rVV10, with Bader's analysis of the density", "program": "our DFT code", "known_error": "In our tests on over 100 crystals, our DFT code's and VASP's mean charges of an element differed by 0.01 e in the median, and by about 0.3 e at most, in perchlorates, where our DFT code's match a calculation with all the electrons."}, "notes": ["A Bader charge is not an oxidation state: in a salt it's usually smaller, and in an alloy it also counts how the atoms share the space.", "Our own script averages the atoms' charges, and gives any maximum of the density on a bond between two like atoms of a non-metal or metalloid to those atoms.", "The values leave out spin–orbit coupling.", "The remaining notes are on the crystal's structure and ground state.", "The gap in r²SCAN+rVV10 is typically 20 to 30% too narrow, by our tests.", "With spin–orbit coupling a gap in r²SCAN+rVV10 is usually too narrow, so it needn't be nearer the real one than the gap without."], "values": {"mean_charges_e": {"K": 0.84, "N": -0.02, "I": -0.82}, "mean_basin_volumes_Å3": {"K": 22.8, "N": 18.3, "I": 62.5}}, "structure": {"cell": {"a": 10.218, "b": 4.912, "c": 9.779, "beta": 103.85}, "sites": [["K", "4e", 0.1661, 0.248, 0.4165], ["N", "4e", 0.454, 0.0611, 0.9885], ["I", "4e", 0.1862, 0.75, 0.1716]], "relaxed_in": "r²SCAN+rVV10", "starting_structure": "a calculated one from the Alexandria database"}, "ground_state": {"method": "r²SCAN+rVV10", "program": "our DFT code", "energy_above_hull_meV_per_atom": 44, "magnetic_order": "none"}, "notes_on_the_results": {"notes": ["The basins leave out 13% of the cell, where the density is under 0.001 electrons per bohr³."]}, "run_times": {"this_property": ["Our DFT code, r²SCAN+rVV10 single point with Bader charges (12 atoms, 80 k-points): 16 s on 16 vCPUs (Intel Xeon)."]}}